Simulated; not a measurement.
{"material": "amorphous Al₀.₆Si₀.₄O₁.₇ on GaAs", "family": "amorphous insulators on silicon, germanium and other cubic channels", "design": {"channel": "GaAs", "host": "Al", "guest": "Si", "share": 0.4, "nitrogen": 0}, "what": "one periodic stack of amorphous Al₀.₆Si₀.₄O₁.₇ and GaAs(001), with two interfaces", "formula": "Al34Ga48As40O109Si23", "method": "A stack is periodic, with two abrupt interfaces on GaAs(001), and has no native oxide, interlayer, hydrogen or fixed charge. Both of the channel's faces end in Ga. The insulator has just enough extra anions to take the electrons of the faces' cut bonds. The insulator was melted and quenched between the faces by the learned potential PET-MAD, with every mass set to 25 u, under restraints that keep the channel whole, its back bonds free of anions, the anions apart and the film unpolarised. Then r²SCAN relaxed it for up to about eight steps at one k-point, with the channel's inner planes held, and lined up the two sides by the potentials at their atoms. The insulator's edges are medians over 6 cells of the glass alone, which PET-MAD quenched and r²SCAN relaxed. They are from PBE0 with 1/ε∞ of exact exchange, in one snapshot of PET-MAD's zero-point and 300 K vibrations. The channel's edges are HSE06's at r²SCAN's lattice, with the valence edge raised as spin–orbit coupling raises r²SCAN's. The code is our DFT code, but for the channel's lattice and spin–orbit shift and the glass's ε∞, which are VASP's.", "check_against_measurements": {"summary": "This method failed its check, against internal photoemission from one group on 12 channels and photoemission from seven groups on silicon. Between channels, a change in the insulator's conduction edge over the channel's valence edge was 0.68 eV off (root mean square), where 0.5 was allowed and predicting no change gives 0.70. A change of insulator was 0.69 eV off for electrons, against 0.64, and 0.87 for holes, against 0.92. Without silica, both were about twice as far off as predicting no change. Against internal photoemission, the conduction edges of insulators other than silica lay 0.5 eV too low on silicon, on average, and 0.5 eV too high on germanium. Barriers for holes were 0.7 eV too high on average, and Al₂O₃'s and HfO₂'s on silicon 0.9 to 2.3 eV too high. Nine of the alloy channels weren't compared, SiGe among them. The channel's gap, which the barrier for electrons subtracts, is unchecked, as are the density, the permittivity and the bonds.", "properties": {}}, "caveats": ["The potential feels no long-range field, and it sets where the ions near the interface end up, and so the interface's dipole. Melting eight pairs again in r²SCAN moved their mean barriers by up to 0.7 eV, and the standard errors leave that out.", "A stack has a gap if r²SCAN gives it over 0.3 eV at its one k-point. The others are averaged in, and the mean is unsound if they are the majority.", "By our own rule, a cell is partly crystallised if its cations' strongest Bragg peak is over half a perfect crystal's. Glassy ones have 0.15 to 0.4 of it, and some lie between.", "The hybrid's gaps of these glasses can miss those of real films by about 2 eV either way. Silica's is 9.9 eV against a measured 8.9 (Afanas'ev and Stesmans, 2000)."], "against_photoemission": "This very pair wasn't compared. In the check's Al₂O₃ on GaAs, the insulator's conduction edge over the channel's valence edge is 0.12 eV below one group's measured value, and the barrier for holes is 1.19 eV above what follows from that group's gap of the insulator. This design may miss by another amount.", "this_stack": {"electron_barrier_ev": 2.935, "hole_barrier_ev": 3.973, "r2scan_gap_at_one_k_point_ev": 1.496}, "mean_of_all_stacks": {"electron_barrier_ev": 2.93, "hole_barrier_ev": 3.979, "percent_with_a_gap": 100.0}, "partly_crystallised": false, "strongest_bragg_peak_of_the_cations": 0.164, "mean_atom_of_the_channel_faces": {"bonds_to_insulator_anions": 2.0, "bonds_to_insulator_cations": 0.188, "bonds_along_the_face": 0.0, "share_with_under_four_bonds": 0.062}, "largest_force_left_ev_angstrom": 0.168, "quench_ps": 13.8, "structure_from_learned_potential": {"lattice_angstrom": [[11.336, 0.0, 0.0], [0.0, 11.336, 0.0], [0.0, 0.0, 33.42]], "sites_fractional": [["Ga", 0.9904, 0.9944, 0.4233], ["Ga", 0.2776, 0.29, 0.4334], ["Ga", 0.0491, 0.5328, 0.4253], ["Ga", 0.2454, 0.7547, 0.4165], ["Ga", 0.5182, 0.0227, 0.4222], ["Ga", 0.731, 0.2329, 0.4301], ["Ga", 0.487, 0.4926, 0.4275], ["Ga", 0.7601, 0.7584, 0.4161], ["As", 0.1348, 0.3776, 0.3842], ["As", 0.3694, 0.1352, 0.3862], ["As", 0.1242, 0.8884, 0.3787], ["As", 0.3755, 0.6226, 0.3806], ["As", 0.6261, 0.3748, 0.3858], ["As", 0.8697, 0.1292, 0.3838], ["As", 0.6212, 0.879, 0.3803], ["As", 0.8818, 0.6156, 0.3829], ["Ga", 0.9995, 0.2541, 0.3414], ["Ga", 0.254, 0.0087, 0.3394], ["Ga", 0.9999, 0.7509, 0.3397], ["Ga", 0.2516, 0.5016, 0.3386], ["Ga", 0.5024, 0.2516, 0.3416], ["Ga", 0.7519, 0.0036, 0.3388], ["Ga", 0.4958, 0.748, 0.339], ["Ga", 0.7492, 0.4954, 0.341], ["As", 0.125, 0.125, 0.2968], ["As", 0.375, 0.375, 0.2968], ["As", 0.125, 0.625, 0.2968], ["As", 0.375, 0.875, 0.2968], ["As", 0.625, 0.125, 0.2968], ["As", 0.875, 0.375, 0.2968], ["As", 0.625, 0.625, 0.2968], ["As", 0.875, 0.875, 0.2968], ["Ga", 0.0, 0.0, 0.2544], ["Ga", 0.25, 0.25, 0.2544], ["Ga", 0.0, 0.5, 0.2544], ["Ga", 0.25, 0.75, 0.2544], ["Ga", 0.5, 0.0, 0.2544], ["Ga", 0.75, 0.25, 0.2544], ["Ga", 0.5, 0.5, 0.2544], ["Ga", 0.75, 0.75, 0.2544], ["As", 0.125, 0.375, 0.212], ["As", 0.375, 0.125, 0.212], ["As", 0.125, 0.875, 0.212], ["As", 0.375, 0.625, 0.212], ["As", 0.625, 0.375, 0.212], ["As", 0.875, 0.125, 0.212], ["As", 0.625, 0.875, 0.212], ["As", 0.875, 0.625, 0.212], ["Ga", 0.0, 0.25, 0.1696], ["Ga", 0.25, 0.0, 0.1696], ["Ga", 0.0, 0.75, 0.1696], ["Ga", 0.25, 0.5, 0.1696], ["Ga", 0.5, 0.25, 0.1696], ["Ga", 0.75, 0.0, 0.1696], ["Ga", 0.5, 0.75, 0.1696], ["Ga", 0.75, 0.5, 0.1696], ["As", 0.125, 0.125, 0.1272], ["As", 0.375, 0.375, 0.1272], ["As", 0.125, 0.625, 0.1272], ["As", 0.375, 0.875, 0.1272], ["As", 0.625, 0.125, 0.1272], ["As", 0.875, 0.375, 0.1272], ["As", 0.625, 0.625, 0.1272], ["As", 0.875, 0.875, 0.1272], ["Ga", 0.0144, 0.9903, 0.0842], ["Ga", 0.2509, 0.248, 0.0834], ["Ga", 0.0028, 0.5005, 0.0843], ["Ga", 0.2581, 0.7464, 0.0859], ["Ga", 0.4991, 0.9962, 0.0826], ["Ga", 0.7544, 0.246, 0.0879], ["Ga", 0.4963, 0.4993, 0.0874], ["Ga", 0.7439, 0.7622, 0.0852], ["As", 0.1202, 0.3644, 0.0415], ["As", 0.3815, 0.1249, 0.0384], ["As", 0.1577, 0.8801, 0.0413], ["As", 0.3784, 0.6176, 0.0435], ["As", 0.6281, 0.3744, 0.0494], ["As", 0.8805, 0.1195, 0.0438], ["As", 0.6154, 0.8606, 0.0349], ["As", 0.8895, 0.6563, 0.0479], ["Ga", 0.9445, 0.2826, 0.002], ["Ga", 0.3037, 0.9789, 0.9903], ["Ga", 0.0463, 0.7462, 0.0011], ["Ga", 0.2377, 0.5046, 0.0019], ["Ga", 0.5304, 0.2389, 0.0036], ["Ga", 0.7208, 0.0308, 0.0089], ["Ga", 0.5241, 0.6803, 0.9922], ["Ga", 0.7577, 0.5161, 0.0197], ["O", 0.9483, 0.1581, 0.7623], ["O", 0.1181, 0.5375, 0.7639], ["O", 0.0395, 0.5611, 0.6843], ["O", 0.8063, 0.2572, 0.8201], ["O", 0.8131, 0.2372, 0.4813], ["O", 0.8658, 0.5866, 0.9392], ["O", 0.4228, 0.0276, 0.702], ["O", 0.1128, 0.6824, 0.4388], ["O", 0.0538, 0.1878, 0.9152], ["O", 0.1502, 0.1551, 0.5528], ["O", 0.4817, 0.093, 0.6213], ["Al", 0.1949, 0.1395, 0.9231], ["Al", 0.1805, 0.585, 0.719], ["O", 0.717, 0.0627, 0.6065], ["O", 0.4432, 0.8053, 0.5239], ["Al", 0.4226, 0.891, 0.7822], ["Si", 0.9317, 0.2086, 0.8077], ["Al", 0.1534, 0.8544, 0.6248], ["Al", 0.9559, 0.4407, 0.8315], ["Al", 0.5253, 0.127, 0.497], ["Si", 0.5883, 0.47, 0.7268], ["O", 0.9204, 0.0745, 0.6927], ["Al", 0.894, 0.1022, 0.5003], ["O", 0.2398, 0.8091, 0.9146], ["O", 0.106, 0.9298, 0.5793], ["Si", 0.5611, 0.7735, 0.5525], ["O", 0.2676, 0.7815, 0.5941], ["Al", 0.6927, 0.2664, 0.9384], ["O", 0.6428, 0.8891, 0.5567], ["Al", 0.3936, 0.7981, 0.9239], ["Al", 0.9648, 0.196, 0.6627], ["O", 0.9898, 0.119, 0.8399], ["O", 0.3062, 0.2095, 0.9478], ["Si", 0.3809, 0.33, 0.9388], ["O", 0.1808, 0.0059, 0.9511], ["O", 0.8887, 0.4356, 0.9996], ["Si", 0.5959, 0.1824, 0.8572], ["O", 0.43, 0.8111, 0.7078], ["Al", 0.9089, 0.7735, 0.7581], ["O", 0.1009, 0.5952, 0.9845], ["O", 0.3554, 0.024, 0.8073], ["Si", 0.7216, 0.5854, 0.7999], ["O", 0.0546, 0.1568, 0.6207], ["O", 0.1384, 0.9575, 0.8155], ["O", 0.2521, 0.3232, 0.7464], ["O", 0.9545, 0.7666, 0.5038], ["O", 0.3555, 0.5557, 0.5801], ["O", 0.4963, 0.7413, 0.5947], ["O", 0.7555, 0.3395, 0.5526], ["O", 0.0147, 0.0567, 0.4728], ["Si", 0.6157, 0.0474, 0.6381], ["O", 0.4945, 0.3651, 0.5435], ["O", 0.2195, 0.9415, 0.6599], ["Si", 0.9691, 0.2985, 0.9178], ["O", 0.384, 0.1734, 0.5032], ["Si", 0.4483, 0.2326, 0.6242], ["O", 0.3615, 0.6541, 0.6515], ["Al", 0.0358, 0.0709, 0.5777], ["Si", 0.094, 0.0316, 0.8534], ["O", 0.1878, 0.7305, 0.519], ["O", 0.6245, 0.1405, 0.5374], ["O", 0.6368, 0.6606, 0.8292], ["O", 0.4101, 0.2602, 0.673], ["O", 0.9706, 0.3358, 0.5222], ["Al", 0.2398, 0.1359, 0.5099], ["O", 0.4961, 0.5438, 0.8751], ["O", 0.5555, 0.5906, 0.7051], ["O", 0.8597, 0.2582, 0.9487], ["O", 0.9157, 0.3562, 0.8767], ["O", 0.803, 0.6723, 0.7759], ["O", 0.0394, 0.7613, 0.637], ["Al", 0.1644, 0.2781, 0.589], ["O", 0.5296, 0.179, 0.7546], ["Si", 0.2243, 0.0097, 0.7819], ["Al", 0.7492, 0.3561, 0.8593], ["O", 0.879, 0.8735, 0.4365], ["Si", 0.3711, 0.6766, 0.6042], ["Al", 0.1013, 0.2577, 0.7487], ["O", 0.3405, 0.4278, 0.9705], ["O", 0.6267, 0.1524, 0.6745], ["O", 0.1618, 0.7331, 0.7037], ["O", 0.4858, 0.7824, 0.8809], ["O", 0.5864, 0.5839, 0.454], ["O", 0.7904, 0.4821, 0.4923], ["Al", 0.698, 0.2911, 0.6588], ["Si", 0.7284, 0.5594, 0.9319], ["O", 0.0707, 0.5132, 0.4821], ["O", 0.6727, 0.6598, 0.9049], ["O", 0.701, 0.2002, 0.8905], ["O", 0.6531, 0.3796, 0.698], ["Al", 0.9791, 0.5175, 0.9634], ["O", 0.4154, 0.9108, 0.9613], ["O", 0.0213, 0.3238, 0.7995], ["O", 0.6612, 0.574, 0.9775], ["Al", 0.424, 0.6603, 0.6977], ["O", 0.7994, 0.4876, 0.8293], ["Si", 0.0316, 0.7088, 0.6812], ["Si", 0.8498, 0.8398, 0.484], ["Al", 0.3658, 0.366, 0.7787], ["O", 0.3328, 0.6121, 0.7403], ["O", 0.0566, 0.2929, 0.6981], ["O", 0.6192, 0.9284, 0.6642], ["Al", 0.3323, 0.366, 0.7027], ["O", 0.6463, 0.4946, 0.7705], ["Al", 0.3602, 0.415, 0.5605], ["Si", 0.1007, 0.6299, 0.8009], ["O", 0.8959, 0.0831, 0.5531], ["O", 0.6632, 0.1569, 0.9801], ["O", 0.2753, 0.9638, 0.5158], ["O", 0.0441, 0.3964, 0.9417], ["O", 0.2354, 0.6698, 0.8133], ["Al", 0.6846, 0.6002, 0.4925], ["O", 0.7461, 0.7418, 0.4727], ["O", 0.0276, 0.8226, 0.954], ["O", 0.8431, 0.28, 0.6507], ["Si", 0.6208, 0.083, 0.7722], ["O", 0.0582, 0.9457, 0.8892], ["Al", 0.3553, 0.1426, 0.8442], ["Al", 0.4478, 0.4157, 0.8533], ["O", 0.524, 0.3007, 0.9514], ["Al", 0.7273, 0.0193, 0.5555], ["Si", 0.8771, 0.0495, 0.7371], ["O", 0.7392, 0.0872, 0.7467], ["Al", 0.6153, 0.2908, 0.5604], ["O", 0.0283, 0.7436, 0.7889], ["O", 0.8933, 0.9281, 0.7596], ["O", 0.4556, 0.3999, 0.7354], ["O", 0.5893, 0.3277, 0.8461], ["O", 0.4317, 0.6727, 0.951], ["O", 0.2808, 0.9092, 0.7531], ["O", 0.4395, 0.7452, 0.7935], ["O", 0.6032, 0.1461, 0.4498], ["Si", 0.3522, 0.6342, 0.7894], ["Si", 0.3842, 0.8903, 0.4913], ["O", 0.4903, 0.9809, 0.4772], ["Si", 0.1269, 0.8836, 0.9266], ["O", 0.175, 0.1239, 0.7617], ["O", 0.0461, 0.5562, 0.8381], ["O", 0.3732, 0.2801, 0.8208], ["O", 0.2363, 0.4684, 0.6858], ["O", 0.923, 0.7496, 0.7073], ["Si", 0.8328, 0.3606, 0.5133], ["Al", 0.1107, 0.3754, 0.5058], ["O", 0.3912, 0.499, 0.806], ["Al", 0.2085, 0.8487, 0.5486], ["O", 0.3368, 0.2852, 0.6002], ["O", 0.3379, 0.8376, 0.4504], ["O", 0.5796, 0.2977, 0.6159], ["O", 0.712, 0.42, 0.9151], ["O", 0.56, 0.9481, 0.7609], ["Al", 0.3035, 0.9094, 0.6994], ["Al", 0.0911, 0.4249, 0.6671], ["O", 0.1068, 0.3833, 0.6196], ["O", 0.374, 0.4039, 0.4508], ["O", 0.7992, 0.9658, 0.5023], ["O", 0.6301, 0.6595, 0.5364], ["Al", 0.5371, 0.9188, 0.7064], ["O", 0.6296, 0.0953, 0.82], ["O", 0.2182, 0.1058, 0.8697], ["Si", 0.5646, 0.6662, 0.8718], ["O", 0.3658, 0.3568, 0.8926], ["Al", 0.0773, 0.6757, 0.4914], ["Al", 0.4954, 0.1629, 0.7045], ["O", 0.4762, 0.1308, 0.8752], ["O", 0.2128, 0.3776, 0.5457], ["O", 0.1773, 0.2536, 0.4768]]}, "structure_after_r2scan": {"lattice_angstrom": [[11.336, 0.0, 0.0], [0.0, 11.336, 0.0], [0.0, 0.0, 33.42]], "sites_fractional": [["Ga", 0.9987, 0.9929, 0.4229], ["Ga", 0.2908, 0.2806, 0.4415], ["Ga", 0.0429, 0.5296, 0.4204], ["Ga", 0.2468, 0.7537, 0.4149], ["Ga", 0.5103, 0.0265, 0.4238], ["Ga", 0.7233, 0.228, 0.4306], ["Ga", 0.489, 0.4904, 0.4212], ["Ga", 0.7055, 0.7102, 0.4167], ["As", 0.1413, 0.3734, 0.3847], ["As", 0.3678, 0.1368, 0.3851], ["As", 0.1283, 0.8891, 0.3773], ["As", 0.3744, 0.6223, 0.3786], ["As", 0.629, 0.3701, 0.3832], ["As", 0.8712, 0.1298, 0.3856], ["As", 0.6189, 0.8788, 0.3832], ["As", 0.8731, 0.6185, 0.3824], ["Ga", 0.0024, 0.2572, 0.3423], ["Ga", 0.2572, 0.0104, 0.3385], ["Ga", 0.9971, 0.752, 0.3404], ["Ga", 0.2478, 0.4979, 0.3381], ["Ga", 0.5, 0.2486, 0.3407], ["Ga", 0.7533, 0.0008, 0.3407], ["Ga", 0.4975, 0.752, 0.3389], ["Ga", 0.751, 0.4951, 0.3396], ["As", 0.125, 0.125, 0.2968], ["As", 0.375, 0.375, 0.2968], ["As", 0.125, 0.625, 0.2968], ["As", 0.375, 0.875, 0.2968], ["As", 0.625, 0.125, 0.2968], ["As", 0.875, 0.375, 0.2968], ["As", 0.625, 0.625, 0.2968], ["As", 0.875, 0.875, 0.2968], ["Ga", 0.0, 0.0, 0.2544], ["Ga", 0.25, 0.25, 0.2544], ["Ga", 0.0, 0.5, 0.2544], ["Ga", 0.25, 0.75, 0.2544], ["Ga", 0.5, 0.0, 0.2544], ["Ga", 0.75, 0.25, 0.2544], ["Ga", 0.5, 0.5, 0.2544], ["Ga", 0.75, 0.75, 0.2544], ["As", 0.125, 0.375, 0.212], ["As", 0.375, 0.125, 0.212], ["As", 0.125, 0.875, 0.212], ["As", 0.375, 0.625, 0.212], ["As", 0.625, 0.375, 0.212], ["As", 0.875, 0.125, 0.212], ["As", 0.625, 0.875, 0.212], ["As", 0.875, 0.625, 0.212], ["Ga", 0.0, 0.25, 0.1696], ["Ga", 0.25, 0.0, 0.1696], ["Ga", 0.0, 0.75, 0.1696], ["Ga", 0.25, 0.5, 0.1696], ["Ga", 0.5, 0.25, 0.1696], ["Ga", 0.75, 0.0, 0.1696], ["Ga", 0.5, 0.75, 0.1696], ["Ga", 0.75, 0.5, 0.1696], ["As", 0.125, 0.125, 0.1272], ["As", 0.375, 0.375, 0.1272], ["As", 0.125, 0.625, 0.1272], ["As", 0.375, 0.875, 0.1272], ["As", 0.625, 0.125, 0.1272], ["As", 0.875, 0.375, 0.1272], ["As", 0.625, 0.625, 0.1272], ["As", 0.875, 0.875, 0.1272], ["Ga", 0.0127, 0.9909, 0.0835], ["Ga", 0.2492, 0.2476, 0.0829], ["Ga", 0.0007, 0.5006, 0.0841], ["Ga", 0.2574, 0.7471, 0.0848], ["Ga", 0.4982, 0.9957, 0.0821], ["Ga", 0.7524, 0.2469, 0.0869], ["Ga", 0.496, 0.4989, 0.0867], ["Ga", 0.7429, 0.7632, 0.0845], ["As", 0.1137, 0.3614, 0.0408], ["As", 0.3753, 0.12, 0.037], ["As", 0.1528, 0.877, 0.0393], ["As", 0.3728, 0.6122, 0.0417], ["As", 0.6237, 0.3718, 0.0469], ["As", 0.8765, 0.1188, 0.0421], ["As", 0.61, 0.8569, 0.0339], ["As", 0.8849, 0.652, 0.0462], ["Ga", 0.9381, 0.2807, 0.9996], ["Ga", 0.2977, 0.9744, 0.9872], ["Ga", 0.0408, 0.7375, 1.0], ["Ga", 0.2297, 0.4977, 0.0002], ["Ga", 0.5219, 0.2349, 0.002], ["Ga", 0.7141, 0.0281, 0.0081], ["Ga", 0.5154, 0.6718, 0.9893], ["Ga", 0.7523, 0.5136, 0.0166], ["O", 0.9237, 0.1366, 0.7596], ["O", 0.0985, 0.5153, 0.7578], ["O", 0.0252, 0.5406, 0.6787], ["O", 0.7893, 0.2445, 0.8171], ["O", 0.815, 0.2258, 0.4812], ["O", 0.8558, 0.5747, 0.9341], ["O", 0.4048, 0.0331, 0.6987], ["O", 0.1135, 0.6761, 0.4339], ["O", 0.0383, 0.1774, 0.9128], ["O", 0.1316, 0.1446, 0.5483], ["O", 0.466, 0.0822, 0.6155], ["Al", 0.1803, 0.1317, 0.9205], ["Al", 0.1649, 0.5596, 0.7139], ["O", 0.6971, 0.0428, 0.602], ["O", 0.4359, 0.8008, 0.5196], ["Al", 0.3989, 0.8748, 0.7791], ["Si", 0.9124, 0.1914, 0.8043], ["Al", 0.1429, 0.8291, 0.6185], ["Al", 0.9363, 0.4225, 0.8275], ["Al", 0.492, 0.1534, 0.4965], ["Si", 0.5754, 0.4549, 0.7231], ["O", 0.8935, 0.0573, 0.6895], ["Al", 0.8945, 0.0903, 0.4993], ["O", 0.2324, 0.8033, 0.9104], ["O", 0.1015, 0.9115, 0.5747], ["Si", 0.5515, 0.7582, 0.5469], ["O", 0.2585, 0.7542, 0.5885], ["Al", 0.679, 0.2565, 0.9359], ["O", 0.6439, 0.8646, 0.5502], ["Al", 0.386, 0.793, 0.9201], ["Al", 0.9465, 0.1741, 0.6598], ["O", 0.9712, 0.1054, 0.8375], ["O", 0.2915, 0.2023, 0.9451], ["Si", 0.3685, 0.3216, 0.9364], ["O", 0.171, 0.9975, 0.9481], ["O", 0.8832, 0.4329, 0.9967], ["Si", 0.5783, 0.1682, 0.8544], ["O", 0.3969, 0.7935, 0.7024], ["Al", 0.89, 0.7539, 0.7524], ["O", 0.0942, 0.5878, 0.9811], ["O", 0.3333, 0.0085, 0.8035], ["Si", 0.7061, 0.569, 0.7962], ["O", 0.0378, 0.1276, 0.6203], ["O", 0.1169, 0.9447, 0.813], ["O", 0.2396, 0.3058, 0.7422], ["O", 0.9568, 0.7647, 0.5005], ["O", 0.3661, 0.5302, 0.5725], ["O", 0.4881, 0.7245, 0.5892], ["O", 0.7391, 0.3291, 0.5501], ["O", 0.0355, 0.0563, 0.4763], ["Si", 0.5963, 0.0325, 0.6344], ["O", 0.4763, 0.3014, 0.5317], ["O", 0.1999, 0.907, 0.6574], ["Si", 0.9543, 0.2893, 0.9152], ["O", 0.3345, 0.1657, 0.484], ["Si", 0.4347, 0.2208, 0.6202], ["O", 0.3553, 0.6259, 0.6453], ["Al", 0.0269, 0.0524, 0.576], ["Si", 0.0765, 0.02, 0.8515], ["O", 0.191, 0.7175, 0.5123], ["O", 0.6111, 0.1212, 0.5333], ["O", 0.6236, 0.6505, 0.8241], ["O", 0.3999, 0.2535, 0.6677], ["O", 0.9601, 0.3406, 0.5243], ["Al", 0.1832, 0.1216, 0.4978], ["O", 0.4798, 0.5348, 0.8686], ["O", 0.5446, 0.5769, 0.7017], ["O", 0.8448, 0.2534, 0.9461], ["O", 0.9009, 0.3426, 0.8733], ["O", 0.7891, 0.6498, 0.7702], ["O", 0.0287, 0.735, 0.6308], ["Al", 0.1559, 0.2692, 0.5813], ["O", 0.5156, 0.1737, 0.7524], ["Si", 0.2017, 0.9949, 0.7787], ["Al", 0.7314, 0.3417, 0.8569], ["O", 0.8943, 0.873, 0.4332], ["Si", 0.3667, 0.6523, 0.5979], ["Al", 0.0859, 0.2445, 0.7457], ["O", 0.3305, 0.4217, 0.9678], ["O", 0.6128, 0.1419, 0.669], ["O", 0.1443, 0.7115, 0.6997], ["O", 0.4749, 0.7731, 0.8761], ["O", 0.6059, 0.5932, 0.4425], ["O", 0.7767, 0.466, 0.4887], ["Al", 0.6863, 0.2776, 0.6544], ["Si", 0.7176, 0.5489, 0.9278], ["O", 0.0543, 0.513, 0.4782], ["O", 0.6601, 0.646, 0.8998], ["O", 0.6837, 0.1896, 0.8875], ["O", 0.6402, 0.3652, 0.6936], ["Al", 0.9713, 0.5118, 0.9597], ["O", 0.4072, 0.9073, 0.9569], ["O", 0.0033, 0.306, 0.7946], ["O", 0.6545, 0.5674, 0.9737], ["Al", 0.4132, 0.6425, 0.6923], ["O", 0.7811, 0.4721, 0.8259], ["Si", 0.0116, 0.6855, 0.6748], ["Si", 0.8541, 0.8345, 0.4776], ["Al", 0.3568, 0.3435, 0.7745], ["O", 0.3161, 0.5921, 0.7341], ["O", 0.0389, 0.2743, 0.6947], ["O", 0.5884, 0.9144, 0.6605], ["Al", 0.3178, 0.3504, 0.6987], ["O", 0.6305, 0.4774, 0.7671], ["Al", 0.3552, 0.3891, 0.5526], ["Si", 0.0823, 0.6101, 0.7945], ["O", 0.8872, 0.0672, 0.5514], ["O", 0.6532, 0.1512, 0.9784], ["O", 0.2631, 0.9531, 0.512], ["O", 0.0321, 0.3872, 0.9383], ["O", 0.2174, 0.6472, 0.8067], ["Al", 0.6873, 0.5931, 0.4888], ["O", 0.7508, 0.7337, 0.4709], ["O", 0.0231, 0.8111, 0.9523], ["O", 0.8313, 0.2663, 0.646], ["Si", 0.5963, 0.0665, 0.7692], ["O", 0.0444, 0.9337, 0.8874], ["Al", 0.3376, 0.1269, 0.841], ["Al", 0.432, 0.4024, 0.8498], ["O", 0.5115, 0.2915, 0.9489], ["Al", 0.7136, 0.0022, 0.5506], ["Si", 0.8519, 0.0308, 0.7341], ["O", 0.7137, 0.0656, 0.743], ["Al", 0.6079, 0.262, 0.5577], ["O", 0.0162, 0.7254, 0.7799], ["O", 0.8709, 0.9065, 0.7544], ["O", 0.4422, 0.3848, 0.7304], ["O", 0.5715, 0.3132, 0.8426], ["O", 0.4271, 0.6681, 0.947], ["O", 0.2538, 0.8891, 0.7507], ["O", 0.42, 0.7273, 0.7876], ["O", 0.5824, 0.1639, 0.4496], ["Si", 0.3365, 0.6136, 0.7839], ["Si", 0.379, 0.8932, 0.4885], ["O", 0.4791, 0.9933, 0.4787], ["Si", 0.1189, 0.8745, 0.9244], ["O", 0.1524, 0.1083, 0.7581], ["O", 0.0244, 0.5408, 0.8316], ["O", 0.355, 0.2643, 0.8179], ["O", 0.2185, 0.4469, 0.6801], ["O", 0.9062, 0.7305, 0.7009], ["Si", 0.8234, 0.3499, 0.5125], ["Al", 0.0932, 0.3793, 0.5023], ["O", 0.3773, 0.4802, 0.8003], ["Al", 0.2059, 0.8334, 0.5433], ["O", 0.3267, 0.273, 0.5937], ["O", 0.3458, 0.8422, 0.4455], ["O", 0.565, 0.2871, 0.6104], ["O", 0.6971, 0.4095, 0.9113], ["O", 0.5298, 0.9354, 0.7569], ["Al", 0.2424, 0.8392, 0.6995], ["Al", 0.0736, 0.4006, 0.662], ["O", 0.0893, 0.3607, 0.6142], ["O", 0.3884, 0.4042, 0.4516], ["O", 0.7994, 0.9599, 0.4962], ["O", 0.6075, 0.6386, 0.529], ["Al", 0.4939, 0.9128, 0.7005], ["O", 0.6108, 0.08, 0.817], ["O", 0.2006, 0.0951, 0.8666], ["Si", 0.5515, 0.6554, 0.8671], ["O", 0.3533, 0.3481, 0.8902], ["Al", 0.0735, 0.6713, 0.4862], ["Al", 0.4863, 0.1582, 0.7016], ["O", 0.4583, 0.1157, 0.8719], ["O", 0.2045, 0.3693, 0.5399], ["O", 0.1451, 0.2642, 0.4707]]}, "definitions": "The barrier for holes is the channel's valence edge less the insulator's, and that for electrons is the insulator's conduction edge less the channel's. By our own rule, the glass's valence edge passes over one filled level for every 20 anions, which in oxides usually puts it 0.2 to 0.7 eV under the highest, and with nitrogen can put it further. Its conduction edge passes over up to as many empty levels that are spread over fewer than ten atoms.", "run_times": ["r²SCAN and HSE06 on the channel's crystal in our DFT code (8 atoms): 46 s on 16 vCPUs (Intel Xeon).", "melt, quench and vibrations of the glass with PET-MAD, 6 runs (116 atoms): 2,317 to 2,415 s each on 4 vCPUs (AMD EPYC).", "r²SCAN relaxation of the glass in our DFT code, 6 runs (116 atoms): 118 to 211 s each on 16 vCPUs (AMD EPYC, Intel Xeon).", "levels of the glass in our DFT code, once with HSE06 and twice with dielectric-dependent PBE0, 6 runs (116 atoms): 167 to 314 s each on 16 vCPUs (AMD EPYC, Intel Xeon).", "melt and quench of the insulator on the channel with PET-MAD, 10 runs (254 atoms): 567 to 1,715 s each on 16 vCPUs (AMD EPYC, Intel Xeon).", "r²SCAN relaxation of the stack in our DFT code, 10 runs (254 atoms): 261 to 694 s each on 16 vCPUs (Intel Xeon)."]}